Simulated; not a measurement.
{"formula": "FePt2", "space_group": "P6_3/mmc", "property": "relaxed structure and formation energy", "method": {"name": "r²SCAN", "program": "our DFT code", "known_error": "On magnetic metals in our tests, it missed measured formation enthalpies by 0.08 eV per atom and volumes by 2% on average. Its competing phases and elements may have used any of our builds. Put on one zero, their energies agreed within 0.13 meV per atom in nine of ten, but about one magnetic run in fifty ended in another state."}, "notes": ["A learned potential took the relaxation's first steps, and DFT finished it. No distortion of lower symmetry was looked for, except any that an order of spins or orbitals brings, so the crystal may be unstable against one.", "The values with spin–orbit coupling rest on a further run, with no atom moved and the spins started along c. All the others leave it out. In our tests on six compounds, our DFT code and VASP differed by 0.01 eV per atom on average in the coupling's effect on the formation energy.", "The hull is built from a list of measured and predicted phases of these elements, in the same method. Most of those were relaxed by a learned potential and then loosely by DFT, which in a few left the potential's cell as it was.", "In our tests the cohesive energies of 22 transition metals missed by 0.4 eV per atom on average, and a compound carries its elements' errors in proportion.", "The states at the Fermi level are averaged over about 0.1 eV.", "A label such as Pt1 counts that element's sites, in the structure's order.", "The formation energy is relative to ferromagnetic bcc Fe and fcc Pt.", "r²SCAN puts the magnetic metals Cr, Fe and Co too low in energy beside many of their compounds, so one that has been made can seem unstable, most of all where that element is among its competing phases. In our tests, the formation energies of CoSb, Co₂P, Zr₂Co, HfCo₂, FeGe, FeSi and Cr₃Si lay about 0.1 to 0.2 eV per atom above measured ones, but those of Pt's alloys with Cr or Fe (CrPt₃, FePt, FePt₃ and Fe₃Pt) lay about as far below.", "r²SCAN can give a metal moments that are too large, or that the real one lacks, and can choose the wrong order."], "values": {"formation_energy_eV_per_atom": -0.244, "energy_above_hull_meV_per_atom": 67, "cohesive_energy_eV_per_atom": 5.59, "band_gap_eV": 0.0, "states_at_fermi_level_per_eV_per_atom": 0.62, "unenhanced_sommerfeld_coefficient_mJ_per_K2_per_mol_of_atoms": 1.46, "density_g_per_cm3": 16.88, "volume_Å3_per_atom": 14.63, "magnetic_order": "ferromagnetic", "kind_of_order_is_decided_in_this_method": true, "net_moment_μB_per_formula_unit": 4.11, "formation_energy_with_spin_orbit_eV_per_atom": -0.223, "band_gap_with_spin_orbit_eV": 0.0, "states_at_fermi_level_with_spin_orbit_per_eV_per_atom": 0.67, "dimensions_of_bonding": 3, "is_polar": false, "nearest_neighbours_Å": {"Fe–Pt": 2.51, "Pt–Pt": 2.68}, "neighbours": {"Fe": "11 Pt (3 at 2.51, 2 at 2.68 and 6 at 2.85 Å)", "Pt1": "8 Pt (2 at 2.68 and 6 at 2.85 Å) and 6 Fe at 2.85 Å", "Pt2": "5 Fe (3 at 2.51 and 2 at 2.68 Å) and 6 Pt at 2.85 Å"}, "shortest_distances_of_other_pairs_Å": {"Fe–Fe": 3.67}, "lowest_mixture_of_other_formulas": [{"formula": "FePt3", "space_group": "Pm-3m", "share_of_atoms": 0.667, "formation_energy_eV_per_atom": -0.297, "structure_is_from": "the Materials Project"}, {"formula": "FePt", "space_group": "P4/mmm", "share_of_atoms": 0.333, "formation_energy_eV_per_atom": -0.341, "structure_is_from": "the Materials Project"}], "energy_above_that_mixture_meV_per_atom": 67}, "structure": {"cell": {"a": 4.35, "c": 5.357}, "sites": [["Fe", "2c", "1/3", "2/3", 0.25], ["Pt", "2a", 0, 0, 0], ["Pt", "2d", "1/3", "2/3", 0.75]], "relaxed_in": "r²SCAN", "before_relaxation": {"source": "a calculated one from the Alexandria database", "space_group": "P6_3/mmc", "cell": {"a": 4.374, "c": 5.402}, "sites": [["Fe", "2c", "1/3", "2/3", 0.25], ["Pt", "2a", 0, 0, 0], ["Pt", "2d", "1/3", "2/3", 0.75]]}}, "notes_on_the_results": {"notes": ["Another structure of this formula, one from Alexandria in space group I4/mmm, lies 64 meV per atom below the crystal. That structure has a formation energy of −0.308 eV per atom and 14.4 Å³ per atom, and is listed with 3 atoms in its primitive cell. On its own mesh of k-points, that structure's gap is zero in r²SCAN."]}, "run_times": {"relaxation_and_ground_state": ["The learned potential PET-OMat, first guess at the structure, which DFT may not use (6 atoms): 9 s on 4 vCPUs (AMD EPYC).", "Our DFT code, r²SCAN single point, 10 runs: from 9 s (6 atoms, 648 k-points, light settings) to 31 s (12 atoms, 324 k-points, spin-polarised, light settings) on 4 vCPUs (Intel Xeon), summing to 3.2 min.", "Our DFT code, r²SCAN single point, 4 runs (12 atoms, spin-polarised): from 4 s (400 k-points, light settings) to 23 s (432 k-points, light settings) on 16 vCPUs, summing to 67 s.", "Our DFT code, r²SCAN relaxation, 5 runs (spin-polarised): from 7 s (6 atoms, 1,440 k-points, 4 steps) to 20 s (12 atoms, 324 k-points, 5 steps) on 16 vCPUs, summing to 66 s.", "Our DFT code, r²SCAN single point with band energies (6 atoms, 1,440 k-points, bands at 201 k-points, spin-polarised): 7 s on 16 vCPUs (AMD EPYC).", "Our DFT code, r²SCAN single point with density of states (6 atoms, 294 k-points, 2,352-point k-mesh for the density of states, spin-polarised): 29 s on 4 vCPUs (Intel Xeon).", "Our DFT code, r²SCAN+SOC single point with density of states (6 atoms, 294 k-points, 2,352-point k-mesh for the density of states): 36 s on 16 vCPUs (Intel Xeon).", "Together these used 62 vCPU-minutes."]}}